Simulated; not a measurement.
{"formula": "TlAg3Br2Cl6", "space_group": "C2/m", "property": "band gap", "method": {"name": "HSE06, without phonons or spin–orbit coupling", "program": "dft", "known_error": "We have no test on such magnets, and in our tests on 44 magnetic insulators of 3d metals HSE06 missed the measured gap by 0.7 eV on average."}, "notes": ["Whether the gap is direct is judged in the zone of the magnetic cell, which is twice as large as the crystal's primitive cell and folds its bands.", "Spin–orbit coupling, which is left out, may narrow or close this gap.", "In our tests on 202 insulators with thallium, it took 0.15 eV off the gap in the median, and up to 1.0.", "HSE06 with spin–orbit coupling isn't set up here for magnets.", "The remaining notes are on the crystal's structure and ground state.", "Without a U, r²SCAN+rVV10 can turn an insulating oxide or halide with moments into a metal.", "r²SCAN+rVV10 can give a metal moments that are too large, or that the real one lacks, and can choose the wrong order."], "caution": "The crystal's structure or ground state is in some doubt; see the notes after the results.", "values": {"band_gap_eV": 0.47, "gap_type": "indirect", "least_direct_gap_eV": 0.75, "band_gap_with_spin_orbit_eV": null, "sizes_of_the_largest_moments_within_atomic_spheres_μB": {"Ag": 0.32, "Br": 0.25, "Cl": 0.1}}, "structure": {"cell": {"a": 13.128, "b": 7.701, "c": 5.859, "beta": 88.93}, "sites": [["Tl", "2a", 0, 0, 0], ["Ag", "2d", 0, 0.5, 0.5], ["Ag", "4e", 0.25, 0.25, 0], ["Br", "4i", 0.3266, 0, 0.2598], ["Cl", "4i", 0.1478, 0, 0.7333], ["Cl", "8j", 0.0905, 0.2554, 0.2436]], "relaxed_in": "r²SCAN+rVV10", "starting_structure": "a calculated one from the Alexandria database"}, "ground_state": {"method": "r²SCAN+rVV10", "program": "dft", "energy_above_hull_meV_per_atom": 19, "band_gap_eV": 0.0, "band_gap_with_spin_orbit_eV": 0.0, "magnetic_order": "antiferromagnetic"}, "notes_on_the_results": {"notes": ["The remaining notes are on the crystal's structure and ground state.", "The crystal's relaxation moved far from the starting structure."]}, "run_times": {"this_property": ["HSE06 single point with band energies, 2 runs (24 atoms, 30 k-points, spin-polarised): 3.1 min (bands at 5 k-points) and 3.5 min (bands at 7 k-points) on 32 vCPUs (Intel Xeon).", "PBEsol+U single point (24 atoms, 4 k-points, spin-polarised): 33 s on 4 vCPUs (Intel Xeon).", "HSE06 single point (24 atoms, 30 k-points, spin-polarised): 2.4 min on 32 vCPUs (Intel Xeon).", "Together these used 4.8 vCPU-hours."]}}